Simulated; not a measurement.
{"formula": "Ba2Pd3AuSn4", "space_group": "P-4m2", "property": "Mössbauer parameters", "of": {"nucleus": "119Sn"}, "method": {"name": "r²SCAN", "program": "dft", "known_error": "In our tests its isomer shifts missed 27 measured ones by 0.12 mm/s on average, and its splittings were typically a quarter off, and too large for tin(II)."}, "notes": ["The parameters are for atoms at rest. Velocities are for the γ ray of 23.87 keV. The splitting has the sign of eQVzz, for the excited level's tabulated quadrupole moment Q of −132 mb (Stone, IAEA, INDC(NDS)-0833, 2021). A site's number counts its element's sites in the structure's order.", "The isomer shift is against CaSnO₃ or SnO₂, from the density at the nucleus by a straight line that is fitted to the measured shifts of 27 sites. How well it ranks similar crystals hasn't been tested.", "Spin–orbit coupling is left out, which can move the gradients at and beside Au and Sn. In our tests it moved some heavy elements' by next to nothing, and Bi's in Bi₂Se₃ by over half."], "values": {"sites": {"Sn1": {"isomer_shift_mm_per_s": 1.97, "quadrupole_splitting_mm_per_s": 1.06, "Vzz_1e21_V_per_m2": -12.8, "asymmetry": 0, "Vzz_axis": "along c"}, "Sn2": {"isomer_shift_mm_per_s": 1.97, "quadrupole_splitting_mm_per_s": 1.11, "Vzz_1e21_V_per_m2": -13.4, "asymmetry": 0, "Vzz_axis": "along c"}, "Sn3": {"isomer_shift_mm_per_s": 1.97, "quadrupole_splitting_mm_per_s": 0.06, "Vzz_1e21_V_per_m2": -0.77, "asymmetry": 0.19, "Vzz_axis": "at right angles to c"}}, "mean_isomer_shift_mm_per_s": 1.97}, "structure": {"cell": {"a": 4.776, "c": 10.905}, "sites": [["Ba", "2g", 0, 0.5, 0.247], ["Pd", "1a", 0, 0, 0], ["Pd", "2g", 0, 0.5, 0.6236], ["Au", "1b", 0.5, 0.5, 0], ["Sn", "1c", 0.5, 0.5, 0.5], ["Sn", "1d", 0, 0, 0.5], ["Sn", "2g", 0, 0.5, 0.8747]], "relaxed_in": "r²SCAN", "starting_structure": "a calculated one from the Alexandria database"}, "ground_state": {"method": "r²SCAN", "program": "dft", "energy_above_hull_meV_per_atom": 7, "magnetic_order": "none"}, "notes_on_the_results": {"notes": ["At Sn3, a coarser mesh of k-points changes the quadrupole splitting by 0.01 mm/s.", "By Löwdin's projections, Sn1's valence shell holds 1.42 s and 2.66 p electrons, of which the p orbital along the axis of Vzz holds 1.00 electrons, and the two across it 0.83 each on average; Sn2's valence shell holds 1.41 s and 2.66 p electrons, of which the p orbital along the axis of Vzz holds 1.01 electrons, and the two across it 0.83 each on average; Sn3's valence shell holds 1.45 s and 2.82 p electrons, of which the p orbital along the axis of Vzz holds 0.92 electrons, and the two across it 0.95 each on average. These counts move charge from anions to cations, so they compare only between sites with like neighbours, and to about 0.03 electron. In our tests an imbalance of under 0.2 electron followed the gradient poorly. In a few test crystals an s electron was worth about +3.6 mm/s of shift, and a p electron −0.4."]}, "run_times": {"this_property": ["r²SCAN single point with electric field gradients, 2 runs (10 atoms): 18 s (768 k-points) and 33 s (1,620 k-points) on 16 vCPUs (AMD EPYC).", "r²SCAN single point (10 atoms, 384 k-points): 52 s on 4 vCPUs (AMD EPYC).", "Together these used 17 vCPU-minutes."]}}